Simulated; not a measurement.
{"property": "capture of carriers at a defect's level", "host": "rhombohedral LaAlO₃", "formula": "LaAlO3", "space_group": "R-3c", "defect": "Cu on a site of Al", "symbol": "Cu_Al", "level": "(+2/+1)", "series": ["Capture at the levels of Cu_Al in rhombohedral LaAlO₃", "Capture at the (+2/+1) level of Cu_Al in rhombohedral LaAlO₃, alone and with a neighbouring defect", "Capture at the (+2/+1) level of defects on a site of Al in rhombohedral LaAlO₃", "Capture at the (+2/+1) level of Cu on a cation's site, in several hosts"], "method": "Every value is calculated by DFT, and not measured, in our plane-wave PAW DFT code. Each is under its method's name: the screened hybrid HSE06; DD-r²SCAN, which is r²SCAN with a share of 1/ε∞ = 0.226 of unscreened exact exchange; the middle-range hybrid HISS; or plain r²SCAN, whose gap is too narrow. The cell has 160 sites, on r²SCAN's lattice, with one mean-value k-point and smooth cutoffs centred on 510 eV (HSE06 and HISS) and 540 eV (DD-r²SCAN and r²SCAN). Each charge's start came from a search of many sites, shapes and spins in r²SCAN and HSE06. HSE06 relaxed those starts. To find two states that a downhill path joins, one charge's structure is then given the other charge and relaxed. Each method relaxed both states at those spins, and followed each along the line through the minima, with closed shells kept unpolarised. Lower electronic states were searched for at both minima's structures, and not at the other points. The points take a looser SCF tolerance than the default, which moved a test's energy by under 0.2 meV. Where the carrier leaves its orbital on the defect, the difference of the two curves is extended as a straight line. Levels have Kumagai and Oba's correction (Phys. Rev. B 89, 195205), and count from that method's own band edges. The ions beyond the cell are added, as a second vibration that a point charge displaces, to the relaxation energies, Huang–Rhys factors, light, barriers and cross-sections. Cross-sections follow Alkauskas, Yan and Van de Walle (Phys. Rev. B 90, 075202), on each method's anharmonic curves. All take HSE06's electron–phonon coupling with the bands within 26 meV of the edge, uncorrected for the cell's charge, and a point charge's Sommerfeld factor at HSE06's harmonic mean mass. That analysis is by our own code. There is no spin–orbit coupling, dispersion term, vibrational entropy or narrowing of the gap by vibrations.", "lab_check": {"result": "This kind missed most of the marks that were set before it was compared with measurements. Only its levels passed. The figures are HSE06's, mostly for Si, Ge and GaN, and no gate oxide or silicon nitride was checked.", "levels": "Passed in HSE06 and DD-r²SCAN, and missed in the other two. 55 of 57 were found, and missed by 0.13 eV on average (10% of the gap), and by up to 0.67. DD-r²SCAN's missed by 0.13, HISS's by 0.18 and r²SCAN's by 0.28. Differences within a host missed by 0.14 eV, which is 90% of their mean size, though those over 0.2 eV had the right sign in 93% of pairs. The only three in oxides (Ga₂O₃ and ZnO) were all about 0.4 eV too shallow (34 to 71% of their depth). HSE06's gaps of GaN and AlN are 8% too narrow, and the other hybrids' 5 to 16% too wide. Oxides' gaps may be further off.", "relaxation_energies": "Missed. 20 were too large by 0.17 eV on average (53% of the measured mean), as an offset and not a factor, and the other hybrids' were larger still. In GaN about 0.07 eV of that comes from how the measured ones are defined. Changes within a host were good to 28%, and those over 0.1 eV had the right sign in 96% of pairs. Ten phonon energies were 37% too low, largely as they leave out the ions beyond the cell.", "light": "Missed. All 16 energies were too low, by 0.45 eV on average (17%; DD-r²SCAN's missed by 12% and HISS's by 11%) and by up to 1.3 in ZnO, though changes over 0.2 eV within a host all had the right sign. Ten widths in GaN were within 11% on average, but their order was unreliable.", "cross_sections": "Missed badly. 30 of 44 got a value. The 16 that release under three times their relaxation energy were off by a median factor of 10, and by up to 10⁵. The other 14 were off by a median factor of about 6,000, and by up to 10¹⁰ or more, nearly all too low, as were all 7 at attractive centres.", "barriers": "Missed. The cross-sections' own had a value for only 11, which missed by 0.02 eV on average, or as much as their size. Of the 16 classical barriers on the curves, 8 were under 0.1 eV, and the rest were 0.12 to 2.3 eV. So a high barrier or a small cross-section here doesn't show that the real capture is slow."}, "known_error": "A random sample, of 69 levels of 25 defects, was repeated in HSE06 in a cell about twice as large, at one k-point. In gaps over 2 eV the levels moved by 0.3% of the gap on average, the relaxation energies by 1.5% of their mean and the barriers by 5% of theirs. In narrower gaps those were 1.3%, 7% and 27%, the last mostly in a few cases. Cross-sections typically moved under twofold, but at worst by over 10⁵ (in Ge). By the later, fuller set of those repeats, about one in nine distances between the minima, and one in seven Huang–Rhys factors, moved by 10% or more. Searching 26 crossings in all coordinates changed their barriers by about 20% of their mean, and lowered 5 by over 0.1 eV. In a small cell, VASP's HSE06 repeated 172 sums of the two relaxation energies to 0.3% of their mean in the wider gaps, and to 0.5% in the narrower. In one more it ended in another electronic state, and was 55% higher. A barrier that rests on an extended curve is rough. Searching 47 defects again, with three times the random moves, found a state that was over 0.1 eV lower at 5 of their 154 stable charges (3%), all in oxides.", "definitions": "Q is the mass-weighted distance along the straight line from the higher charge's minimum (x = 0) to the lower's (x = 1). A charge's relaxation energy is its energy at the other's structure above its own minimum. Its phonon energy is from the cell's curvature along Q about that minimum, and its Huang–Rhys factor counts the phonons in its relaxation. A barrier on the curves is the least classical energy at which the two states meet, with the carrier at its band's edge. Tunnelling or a crossing off the line can make a real activation energy far lower, and a repulsive centre's field adds to it. Marcus's is (released − λ)²/4λ, for the mean relaxation energy λ, where the two are within twofold. A capture is inverted if it releases more than the final charge's relaxation energy. Light's energies are vertical ones, between the level and that band's edge. They're given where they lie in the gap and both charges keep the carrier on the defect, and don't show that it glows. A width is at half height, for a Gaussian. It takes one vibration along the line for all those in the cell, and so is narrower than they would give wherever soft and stiff ones both take part. A cross-section is for direct capture by many phonons alone, into one final structure, and is the coefficient over √(3kT/m), with the density-of-states mass. It leaves out capture through excited or hydrogen-like states, other vibrations, Auger capture and light, so a real one can be far larger. The carrier is taken to be in its band, though many oxides trap holes by themselves. A host's atom between the sites, with an empty site beside it, has sometimes just swung aside by about 1 Å, with its bonds whole. A small v is a vacancy.", "notes_with_values_in_HSE06_unless_they_name_another_method": ["Some of these results are doubtful; see the notes after them."], "band_gap_eV": {"HSE06": 5.47, "DD-r²SCAN": 6.24, "HISS": 6.16, "r²SCAN": 4.39}, "level_above_valence_band_eV": {"HSE06": 0.15, "DD-r²SCAN": 0.4, "HISS": 0.33, "r²SCAN": -0.01}, "distance_between_the_minima_u½Å": {"HSE06": 1.84, "DD-r²SCAN": 1.57, "HISS": 1.76, "r²SCAN": 1.36}, "longest_move_of_an_atom_Å": {"HSE06": 0.12, "DD-r²SCAN": 0.12, "HISS": 0.13, "r²SCAN": 0.09}, "part_of_each_relaxation_energy_from_ions_beyond_the_cell_eV": 0.33, "states": [{"charge": 2, "net_spin_μB": 0, "structure_in_HSE06": "One Cu lies on a 6-fold site of Al, with 6 O at 1.86 Å.", "relaxation_energy_eV": {"HSE06": 0.71, "DD-r²SCAN": 0.77, "HISS": 0.85, "r²SCAN": 0.53}, "phonon_energy_meV": {"HSE06": 33, "DD-r²SCAN": 41, "HISS": 40, "r²SCAN": 32}, "Huang_Rhys_factor": {"HSE06": 16.0, "DD-r²SCAN": 15.0, "HISS": 17.0, "r²SCAN": 11.0}}, {"charge": 1, "net_spin_μB": 1, "structure_in_HSE06": "One Cu lies on a 6-fold site of Al, with 6 O at 1.87 to 1.98 Å.", "relaxation_energy_eV": {"HSE06": 0.85, "DD-r²SCAN": 0.91, "HISS": 1.0, "r²SCAN": 0.62}, "phonon_energy_meV": {"HSE06": 36, "DD-r²SCAN": 45, "HISS": 43, "r²SCAN": 37}, "Huang_Rhys_factor": {"HSE06": 19.0, "DD-r²SCAN": 17.0, "HISS": 20.0, "r²SCAN": 12.0}}], "electron_capture": {"reaction": "Cu_Al(+2) + e⁻ → Cu_Al(+1)", "centre": "attractive", "energy_released_eV": {"HSE06": 5.32, "DD-r²SCAN": 5.84, "HISS": 5.83, "r²SCAN": 4.4}, "barrier_rests_on_an_extended_curve_in": "HSE06, DD-r²SCAN, HISS and r²SCAN", "barrier_on_the_curves_eV": {"HSE06": "over 2.5", "DD-r²SCAN": "over 2.5", "HISS": "over 2.5", "r²SCAN": "over 2.5"}, "Marcus's_barrier_eV": {"HSE06": "over 2.5", "DD-r²SCAN": "over 2.5", "HISS": "over 2.5", "r²SCAN": "over 2.5"}, "emitted_light_eV": {"HSE06": 4.47, "DD-r²SCAN": 4.93, "HISS": 4.83, "r²SCAN": 3.77}, "its_width_at_0_K_eV": {"HSE06": 0.51, "DD-r²SCAN": 0.55, "HISS": 0.56}, "doubts_on_the_cross_section": "In HSE06 the capture releases over three times its relaxation energy, where one vibration gives far too little, and other routes usually take over. An attractive centre often captures much faster through its hydrogen-like states.", "direct_multiphonon_cross_section_at_300_K_cm²": {"HSE06": "under 1e-24", "DD-r²SCAN": "under 1e-24", "HISS": "under 1e-24", "r²SCAN": "under 1e-24"}, "in_HSE06": {"coupling_eV_per_u½Å": 0.0099, "coupling_taken_at": "Cu_Al(+2)", "Sommerfeld_factor_at_300_K": 9.0}}, "hole_capture": {"reaction": "Cu_Al(+1) + h⁺ → Cu_Al(+2)", "centre": "repulsive", "energy_released_eV": {"HSE06": 0.15, "DD-r²SCAN": 0.4, "HISS": 0.33, "r²SCAN": -0.01}, "barrier_on_the_curves_eV": {"DD-r²SCAN": 0.05, "HISS": 0.09}, "Marcus's_barrier_eV": {"HSE06": 0.13, "DD-r²SCAN": 0.06, "HISS": 0.1, "r²SCAN": 0.15}, "absorbed_light_that_frees_the_carrier_eV": {"HSE06": 1.0, "DD-r²SCAN": 1.32, "HISS": 1.33, "r²SCAN": 0.62}, "direct_multiphonon_cross_section_at_300_K_cm²": {"HSE06": 3.1e-19, "DD-r²SCAN": 4.7e-18, "HISS": 1.2e-18, "r²SCAN": 6.4e-20}, "its_range_among_the_hybrids_in_decades": 1.2, "in_HSE06": {"coupling_eV_per_u½Å": 0.0094, "coupling_taken_at": "Cu_Al(+2)", "Sommerfeld_factor_at_300_K": 0.03, "coefficient_at_300_K_cm³_per_s": 2.2e-12, "cross_section_cm²": {"150 K": 2.3e-20, "450 K": 1.2e-18}, "its_activation_energy_near_300_K_eV": 0.1}}, "agreement_between_methods": {"the_level_lies": {"in the gap's lower half": "HSE06, DD-r²SCAN and HISS", "outside the gap": "r²SCAN"}, "the_lower_barrier_on_the_curves_is": {"the hole's": "HSE06, DD-r²SCAN, HISS and r²SCAN"}, "the_electron's_capture_is": {"inverted": "HSE06, DD-r²SCAN, HISS and r²SCAN"}, "the_hole's_capture_is": {"not inverted": "HSE06, DD-r²SCAN, HISS and r²SCAN"}, "range_of_λ_among_the_hybrids_as_percent_of_its_mean": 17}, "atoms_in_HSE06": {"orbital_that_takes_the_carrier": "By Löwdin's projections at x = 0.5 and one k-point, which can make like atoms differ, it has 25% on Cu1 (mostly d), 18% on O1 (mostly p) and 18% on O2 (mostly p), and 3% on the half of the atoms that is furthest from the defect.", "bonds_and_near_distances_that_change_most_Å_from_+2_to_+1": ["Al2–O1 2.035 → 1.898", "Al1–O2 2.035 → 1.898", "O1–Cu1 1.864 → 1.979", "O2–Cu1 1.864 → 1.979", "La2–O8 2.702 → 2.632", "La1–O7 2.702 → 2.632"], "columns": "atom | place at x = 0, in Å from the defect's middle | move to x = 1, in Å | moments at x = 0 and 1, in μB | Bader charges likewise", "nearest_atoms": ["Cu1 | 0.00 0.00 0.00 | 0.00 0.00 0.00 | 0.00 0.56 | 1.55 1.54", "O1 | 1.44 0.52 -1.07 | 0.10 0.04 -0.05 | 0.00 0.17 | -1.23 -1.39", "O2 | -1.44 -0.52 1.07 | -0.10 -0.04 0.05 | 0.00 0.17 | -1.23 -1.39", "O3 | 0.27 1.50 1.07 | -0.04 0.03 -0.03 | 0.00 0.01 | -1.23 -1.29", "O4 | 1.17 -0.98 1.07 | 0.00 0.04 0.04 | 0.00 0.01 | -1.23 -1.29", "O5 | -0.26 -1.50 -1.07 | 0.04 -0.03 0.03 | 0.00 0.01 | -1.23 -1.29", "O6 | -1.17 0.98 -1.07 | 0.00 -0.04 -0.04 | 0.00 0.01 | -1.23 -1.29", "Al1 | -2.73 -1.59 2.22 | 0.01 0.02 -0.01 | 0.00 0.01 | 2.59 2.59", "Al2 | 2.73 1.59 -2.22 | -0.01 -0.02 0.01 | 0.00 0.01 | 2.59 2.59", "O7 | -2.85 -0.01 3.26 | -0.03 -0.02 0.07 | 0.00 0.01 | -1.57 -1.59", "O8 | 2.85 0.01 -3.26 | 0.03 0.02 -0.07 | 0.00 0.01 | -1.57 -1.59", "La1 | -2.69 -1.55 5.48 | 0.00 0.00 -0.01 | 0.00 0.00 | 2.20 2.20", "La2 | 2.69 1.55 -5.48 | 0.00 0.00 0.01 | 0.00 0.00 | 2.20 2.20"]}, "curves_in_HSE06": {"columns": "x | Q in u½Å | the cell's energy in eV above its own minimum, of Cu_Al(+2) | of Cu_Al(+1). Brackets mark a point that the curve leaves out, as one charge's electrons are changing their state there or before it, and a dash one that wasn't obtained.", "points": ["-2.17 | -4.00 | 2.635 | –", "-1.65 | -3.05 | 1.428 | –", "-1.13 | -2.08 | 0.625 | –", "-0.58 | -1.07 | 0.155 | (0.928)", "0.00 | 0.00 | 0.000 | 0.523", "0.25 | 0.46 | 0.026 | 0.294", "0.50 | 0.92 | 0.102 | 0.131", "0.75 | 1.38 | 0.222 | 0.033", "1.00 | 1.84 | 0.382 | 0.000", "1.52 | 2.80 | (0.811) | 0.143", "2.06 | 3.79 | (1.317) | 0.609", "2.59 | 4.77 | – | 1.402", "3.16 | 5.82 | – | 2.596"]}, "host_crystal": {"primitive_cell_Å": ["-2.6844 1.5498 4.3704", "-2.6844 -1.5498 -4.3704", "0.0000 -3.0997 4.3704"], "supercell_matrix": [[-1, 1, -1], [-1, 1, 3], [3, 1, -1]], "nearest_image_Å": 13.1, "means_over_directions_in_r²SCAN": {"optical_permittivity": 4.42, "static_permittivity": 27.1, "mean_longitudinal_optical_phonon_meV": 78}, "masses_of_one_band_and_valley_in_HSE06": {"electron": {"density_of_states": 0.57, "harmonic_mean": 0.56}, "hole": {"density_of_states": 2.6, "harmonic_mean": 1.6}}}, "notes_on_the_results": {"notes_with_values_in_HSE06_unless_they_name_another_method": ["In the search for starts Cu_Al(+2) had another spin within 0.1 eV, so its spin is undecided.", "At the other charge's structure Cu_Al(+2) has a lower electronic state than the one whose values are given: by 0.10 eV in HSE06 (net spin 0 μB), 0.17 eV in DD-r²SCAN (net spin 0 μB) and 0.13 eV in HISS (net spin 0 μB).", "In r²SCAN the level lies outside the gap, so one of the two charges would give up its carrier to a band.", "In r²SCAN the carrier changes its orbital on the defect between the minima. The curves keep to one orbital, so barriers beyond that change are less sure."]}, "run_times": ["HSE06 relaxation and search for lower electronic states in our DFT code, 3 runs (160 atoms): 32 to 34 s each on one H100.", "HSE06 in our DFT code: both charges' relaxations, the points of both curves, and the searches for lower electronic states (160 atoms): 236 s on one H100.", "HSE06 relaxation of the perfect supercell, and band edges in the primitive cell, in our DFT code (160 atoms): 13 s on one H100.", "HSE06 electron–phonon couplings with the band edges in our DFT code (160 atoms): 74 s on one H100.", "DD-r²SCAN in our DFT code: both charges' relaxations, the points of both curves, and the searches for lower electronic states (160 atoms): 521 s on one H100.", "DD-r²SCAN relaxation of the perfect supercell, and band edges in the primitive cell, in our DFT code (160 atoms): 14 s on one H100.", "HISS in our DFT code: both charges' relaxations, the points of both curves, and the searches for lower electronic states (160 atoms): 471 s on one H100.", "HISS relaxation of the perfect supercell, and band edges in the primitive cell, in our DFT code (160 atoms): 25 s on one H100.", "r²SCAN in our DFT code: both charges' relaxations, the points of both curves, and the searches for lower electronic states (160 atoms): 1,388 s on 32 vCPUs (Intel Xeon 6975P-C).", "r²SCAN relaxation of the perfect supercell, and band edges in the primitive cell, in our DFT code (160 atoms): 40 s on 32 vCPUs (Intel Xeon)."]}